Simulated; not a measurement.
{"material": "amorphous SiO₂/largely crystalline HfO₂ with an oxide layer of Ag, at 10.9×10¹⁴ cations/cm²", "family": "thinner and thicker dipole layers between amorphous silica and largely crystalline hafnia", "design": {"dopant": "Ag", "codopant": null, "share": 50, "cations": 12}, "added_cations_1e14_per_cm2": {"Ag": 10.88}, "method": "Learned potentials made this structure. NEP89 quenched the two films, and PET-MAD relaxed them, and then, with every mass set to 25 u, melted the middle of the stack at 5000 K, held it at 3200 K for 4.5 ps, cooled it to 1400 K in 9 ps and then to 100 K, and relaxed it. r²SCAN at 500 eV (PAW, Γ point, dipole correction) then relaxed it for up to 12 steps, towards 0.12 eV/Å. Atoms tagged 0 stayed where the potentials put them, and those tagged 2 moved as one body. The undoped stacks' and crystalline oxides' values were calculated beforehand in the DFT code, with the same PAW files. A threshold shift is the vacuum step of a blank, which is the same stack with a layer of HfO₂, less this stack's. The blank's layer has as many cations as this one. What HSE06 adds to the blank is taken from a blank with eight. No cell was tested for whether bonds still join the silica to the hafnia.", "check_against_measurements": "At this dose the method failed its check. With La, Al and Y, mean shifts from the blank were 0.37 V off, where predicting no shift gives 0.29, though the three came out in the measured order. From the stack with no layer, which wasn't the check's zero, they were 0.20 V off. The measured values were interpolated or scaled from other doses, and the other elements and quantities are unchecked at this one. No measured shift was compared for Ag.", "limits": "There is no silicon channel, gate metal or fixed charge, and the layer was put at the interface by hand. The potentials have no explicit long-range electrostatics. PET-MAD's energies favour large dipoles more than r²SCAN's do, so it probably exaggerates differences between layers. The slab's free faces can set its gap. The melt's height is fixed by an assumed volume for each oxide, which the added thickness mostly repeats.", "note": "This is one small glass. Its step scatters from glass to glass by 0.6 to 1.2 V, depending on the layer, so only the mean of many is a prediction. A state's shares are as the DFT code divides it among the atoms, and another division would give other shares.", "zero_of_the_shifts": "The blank only adds HfO₂ to HfO₂, which should shift nothing, yet its vacuum step lies 0.41 ± 0.05 V from that of the stack with no layer, for an unknown cause. So the zero of these shifts is unsure by about that much, and those from the blank were mostly more negative than the measured ones.", "threshold_shift_of_all_cells_V": {"mean": -1.134, "standard_error": 0.082, "cells": 111, "mean_from_the_stack_with_no_layer": -0.73}, "r2SCAN": {"vacuum_step_hafnia_less_silica_eV": -0.072, "slab_gap_eV": 1.003, "highest_filled_state_shares": {"O": 0.45, "Si": 0.0, "Hf": 0.04, "Ag": 0.51}, "lowest_empty_state_shares": {"O": 0.35, "Si": 0.04, "Hf": 0.0, "Ag": 0.61}, "threshold_shift_V": -2.251, "largest_force_left_eV_per_angstrom": 0.103, "dopants": {"Ag": {"effective_coordination_number": 2.79, "oxygen_bond_angstrom": 2.294, "share_of_its_oxygens_on_Si": 0.64, "share_of_its_oxygens_on_Hf": 0.6}}, "Si_O_Si_bridges": 41, "oxygens_on_one_Si": 14, "O_O_bonds": 0}, "structure_from_the_learned_potentials": {"cell_angstrom": [10.5, 10.5, 30.0], "elements": "O O O O O Si Si O Si Si Si Si O O O O O O Si O O O Si O Si Si O Si Si O O O O O O Si O O O O Si O O O O Si Si Si O O O Si Si Si O O O O O O O Si O O O Si O O Si Si O O Hf Hf O Hf Hf O Hf O O O O O Hf O O O O Hf O O Hf Hf Hf Hf Hf O Hf O O Hf Hf O O O O O O O O Hf O O Hf O Hf O O O O O Hf O O Hf O O O O O Hf O O O O Hf O Hf O O O Hf O Ag O O Ag Ag O Ag Ag Ag Ag Ag O O Ag Ag Ag O Ag", "tags": "111000101010110100111100010011000101110011101011010100111101110001110000212121122211121111122121111122212111222222222221211111122122211121121222111111111111111111", "positions_angstrom": [[7.021, 0.62, 9.689], [0.9, 8.076, 9.423], [8.086, 8.135, 12.397], [3.056, 2.138, 5.511], [9.836, 2.84, 7.804], [6.588, 8.017, 8.76], [8.385, 8.643, 17.445], [6.633, 6.939, 7.556], [2.536, 8.218, 9.439], [5.746, 5.693, 7.068], [7.424, 4.943, 13.526], [9.728, 3.36, 6.249], [9.236, 10.332, 10.747], [2.369, 4.106, 16.566], [7.892, 8.933, 8.606], [1.654, 7.718, 13.179], [4.562, 0.267, 6.678], [6.863, 2.815, 7.744], [7.846, 7.021, 11.301], [8.412, 2.288, 11.096], [8.945, 4.676, 14.013], [6.581, 7.329, 10.245], [1.737, 2.535, 6.344], [1.404, 1.349, 7.421], [3.181, 6.99, 6.924], [0.17, 6.69, 9.904], [0.522, 5.616, 8.753], [4.098, 9.515, 7.545], [7.212, 6.283, 16.164], [4.648, 2.027, 14.377], [2.936, 9.624, 8.696], [5.341, 8.984, 8.434], [10.031, 4.957, 6.374], [6.767, 5.928, 14.639], [1.696, 6.51, 6.523], [9.792, 1.339, 11.2], [0.026, 1.388, 12.601], [7.641, 7.841, 16.206], [3.284, 7.019, 8.558], [5.412, 4.876, 8.43], [2.025, 5.618, 16.087], [0.361, 1.79, 9.98], [7.396, 5.613, 12.028], [1.871, 3.975, 7.113], [6.522, 3.612, 13.455], [6.883, 3.196, 6.149], [2.272, 6.846, 11.998], [9.655, 4.652, 15.495], [3.531, 8.483, 6.422], [3.159, 6.141, 15.095], [0.426, 2.668, 5.389], [6.156, 2.02, 13.702], [5.512, 3.273, 8.544], [0.095, 1.511, 8.376], [9.109, 6.791, 10.272], [1.938, 6.552, 17.425], [0.948, 6.17, 11.228], [3.208, 5.534, 12.182], [6.562, 4.777, 6.019], [3.013, 7.916, 10.952], [6.106, 1.405, 12.155], [8.387, 10.284, 9.337], [9.449, 0.382, 8.278], [4.343, 6.039, 6.344], [8.344, 2.953, 5.541], [6.864, 1.819, 10.788], [5.817, 2.909, 10.094], [7.246, 1.208, 14.535], [0.892, 5.282, 7.214], [4.426, 1.811, 6.302], [4.299, 2.592, 7.725], [5.72, 2.302, 5.454], [7.446, 1.812, 24.181], [0.533, 8.271, 20.359], [2.194, 0.669, 24.601], [2.097, 0.418, 19.191], [3.946, 1.819, 24.181], [0.456, 1.461, 18.551], [1.096, 2.633, 17.097], [2.19, 5.922, 24.609], [0.443, 3.072, 22.602], [9.194, 8.362, 24.55], [7.766, 1.292, 19.456], [2.968, 1.734, 17.86], [1.925, 5.473, 19.247], [5.698, 0.668, 24.604], [4.013, 9.962, 19.051], [2.498, 1.713, 20.612], [0.988, 9.268, 18.754], [7.344, 2.933, 20.436], [7.37, 4.13, 18.803], [0.441, 5.597, 22.794], [3.941, 7.072, 24.178], [3.805, 3.143, 20.522], [9.194, 9.73, 23.072], [5.784, 5.462, 19.187], [7.452, 8.27, 20.381], [3.904, 4.635, 19.02], [3.9, 1.109, 16.163], [5.314, 7.292, 19.776], [9.191, 5.92, 24.611], [0.443, 1.815, 24.182], [5.695, 9.733, 23.076], [5.863, 9.557, 20.908], [5.693, 5.924, 24.608], [2.124, 9.583, 20.99], [5.708, 4.318, 20.962], [2.237, 4.421, 20.976], [7.446, 0.347, 22.783], [5.693, 3.11, 24.556], [9.194, 3.107, 24.564], [2.193, 9.736, 23.072], [2.19, 8.363, 24.544], [0.442, 8.323, 22.591], [7.444, 7.069, 24.181], [0.442, 0.35, 22.786], [9.193, 4.479, 23.089], [7.453, 3.07, 22.602], [5.69, 8.365, 24.55], [0.156, 6.31, 20.084], [3.944, 8.324, 22.592], [9.206, 9.139, 20.887], [9.151, 5.346, 19.121], [7.578, 6.333, 20.095], [6.036, 6.016, 17.218], [5.972, 0.409, 18.987], [2.494, 7.215, 20.105], [7.448, 8.319, 22.594], [3.942, 5.596, 22.795], [5.638, 1.124, 17.202], [3.947, 0.35, 22.788], [5.693, 4.484, 23.086], [2.195, 3.11, 24.556], [3.781, 9.713, 16.01], [7.202, 9.213, 18.494], [9.029, 4.144, 20.826], [0.442, 7.071, 24.178], [8.563, 5.369, 16.545], [3.945, 8.539, 20.47], [9.192, 0.664, 24.602], [0.352, 4.341, 18.413], [7.445, 5.596, 22.794], [2.19, 4.483, 23.085], [3.945, 3.072, 22.599], [1.97, 1.927, 13.452], [1.837, 1.434, 15.593], [0.489, 5.569, 15.406], [7.723, 9.866, 13.605], [0.008, 2.28, 20.541], [9.105, 7.555, 18.432], [10.206, 0.278, 14.863], [4.344, 7.614, 16.662], [2.666, 8.813, 14.584], [8.129, 1.437, 16.83], [4.965, 5.54, 10.868], [9.937, 3.145, 15.972], [5.418, 1.937, 20.162], [0.79, 8.529, 16.648], [10.094, 8.231, 13.22], [1.739, 3.844, 11.513], [9.264, 9.792, 16.747], [3.766, 4.19, 14.165]]}, "structure_after_r2SCAN": {"cell_angstrom": [10.5, 10.5, 30.0], "elements": "O O O O O Si Si O Si Si Si Si O O O O O O Si O O O Si O Si Si O Si Si O O O O O O Si O O O O Si O O O O Si Si Si O O O Si Si Si O O O O O O O Si O O O Si O O Si Si O O Hf Hf O Hf Hf O Hf O O O O O Hf O O O O Hf O O Hf Hf Hf Hf Hf O Hf O O Hf Hf O O O O O O O O Hf O O Hf O Hf O O O O O Hf O O Hf O O O O O Hf O O O O Hf O Hf O O O Hf O Ag O O Ag Ag O Ag Ag Ag Ag Ag O O Ag Ag Ag O Ag", "tags": "111000101010110100111100010011000101110011101011010100111101110001110000212121122211121111122121111122212111222222222221211111122122211121121222111111111111111111", "positions_angstrom": [[7.021, 0.624, 9.592], [0.861, 8.098, 9.298], [8.289, 7.884, 12.379], [3.056, 2.138, 5.511], [9.836, 2.84, 7.804], [6.588, 8.017, 8.76], [8.613, 8.536, 17.094], [6.633, 6.939, 7.556], [2.499, 8.214, 9.413], [5.746, 5.693, 7.068], [7.668, 4.835, 13.276], [9.728, 3.36, 6.249], [9.221, 10.339, 10.732], [2.616, 4.051, 16.232], [7.892, 8.933, 8.606], [1.656, 7.581, 13.2], [4.562, 0.267, 6.678], [6.863, 2.815, 7.744], [7.864, 6.964, 11.178], [8.429, 2.302, 10.976], [9.236, 4.739, 13.669], [6.548, 7.398, 10.265], [1.737, 2.535, 6.344], [1.404, 1.349, 7.421], [3.181, 6.99, 6.924], [0.09, 6.751, 9.819], [0.522, 5.616, 8.753], [4.098, 9.515, 7.545], [7.421, 6.208, 15.856], [4.962, 2.043, 14.268], [2.936, 9.624, 8.696], [5.341, 8.984, 8.434], [10.031, 4.957, 6.374], [6.928, 5.783, 14.365], [1.696, 6.51, 6.523], [9.776, 1.339, 11.184], [0.006, 1.405, 12.576], [7.828, 7.78, 15.823], [3.284, 7.019, 8.558], [5.412, 4.876, 8.43], [2.303, 5.566, 15.761], [0.378, 1.807, 9.974], [7.424, 5.47, 11.774], [1.871, 3.975, 7.113], [6.934, 3.416, 13.279], [6.883, 3.196, 6.149], [2.14, 6.775, 11.924], [9.915, 4.635, 15.171], [3.531, 8.483, 6.422], [3.431, 6.008, 14.703], [0.426, 2.668, 5.389], [6.442, 1.881, 13.591], [5.512, 3.273, 8.544], [0.095, 1.511, 8.376], [9.002, 6.786, 10.009], [2.313, 6.517, 17.089], [0.711, 6.298, 11.225], [2.958, 5.366, 11.848], [6.562, 4.777, 6.019], [2.884, 7.905, 10.941], [6.225, 1.26, 12.073], [8.384, 10.277, 9.319], [9.449, 0.382, 8.278], [4.343, 6.039, 6.344], [8.344, 2.953, 5.541], [6.885, 1.794, 10.709], [5.801, 2.879, 10.089], [7.492, 1.009, 14.401], [0.892, 5.282, 7.214], [4.426, 1.811, 6.302], [4.299, 2.592, 7.725], [5.72, 2.302, 5.454], [7.731, 1.803, 23.89], [0.836, 8.242, 20.112], [2.478, 0.659, 24.309], [2.345, 0.394, 18.921], [4.23, 1.809, 23.889], [0.687, 1.419, 18.254], [1.345, 2.583, 16.806], [2.475, 5.913, 24.317], [0.727, 3.062, 22.311], [9.478, 8.352, 24.259], [8.042, 1.28, 19.121], [3.182, 1.699, 17.568], [2.218, 5.458, 18.951], [5.982, 0.659, 24.313], [4.264, 9.927, 18.743], [2.779, 1.698, 20.319], [1.215, 9.244, 18.495], [7.635, 2.92, 20.141], [7.645, 4.114, 18.503], [0.725, 5.588, 22.502], [4.225, 7.063, 23.887], [4.089, 3.117, 20.233], [9.478, 9.72, 22.78], [6.068, 5.442, 18.912], [7.693, 8.247, 20.14], [4.193, 4.605, 18.723], [4.133, 1.032, 15.899], [5.605, 7.263, 19.545], [9.475, 5.911, 24.32], [0.727, 1.806, 23.89], [5.979, 9.724, 22.784], [6.125, 9.564, 20.611], [5.977, 5.915, 24.316], [2.414, 9.573, 20.699], [6.004, 4.301, 20.663], [2.524, 4.414, 20.669], [7.73, 0.338, 22.492], [5.977, 3.101, 24.264], [9.479, 3.097, 24.272], [2.477, 9.726, 22.781], [2.474, 8.354, 24.253], [0.727, 8.314, 22.3], [7.728, 7.06, 23.889], [0.727, 0.341, 22.494], [9.477, 4.47, 22.798], [7.737, 3.06, 22.311], [5.974, 8.355, 24.259], [0.438, 6.311, 19.736], [4.228, 8.315, 22.301], [9.476, 9.074, 20.563], [9.44, 5.331, 18.78], [7.888, 6.347, 19.75], [6.263, 5.992, 16.936], [6.249, 0.372, 18.707], [2.781, 7.197, 19.799], [7.732, 8.31, 22.303], [4.227, 5.587, 22.504], [5.856, 1.088, 16.95], [4.231, 0.341, 22.497], [5.978, 4.475, 22.794], [2.48, 3.1, 24.264], [4.125, 9.644, 15.648], [7.499, 9.119, 18.201], [9.3, 4.15, 20.521], [0.726, 7.062, 23.886], [8.768, 5.282, 16.189], [4.221, 8.526, 20.182], [9.476, 0.654, 24.31], [0.641, 4.321, 18.082], [7.73, 5.587, 22.503], [2.475, 4.473, 22.793], [4.23, 3.063, 22.307], [1.802, 2.498, 13.396], [2.083, 1.398, 15.282], [0.733, 5.579, 15.145], [7.859, 9.637, 13.477], [0.258, 2.26, 20.251], [9.403, 7.367, 17.883], [10.328, 0.241, 14.588], [4.585, 7.59, 16.443], [2.878, 8.701, 14.37], [8.435, 1.406, 16.658], [5.08, 5.339, 11.577], [10.23, 3.122, 15.592], [5.705, 1.91, 19.871], [1.029, 8.484, 16.399], [10.1, 7.913, 13.935], [1.572, 3.807, 10.975], [9.475, 9.702, 16.402], [4.157, 4.091, 14.098]]}, "run_times": ["melt and quench of 2 cells with the learned potential PET-MAD, 64 runs (162 atoms): 2,714 to 6,648 s each on 4 vCPUs (AMD EPYC, Intel Xeon).", "r²SCAN relaxation, 126 runs (162 atoms): 126 to 1,139 s each on 16 vCPUs (AMD EPYC, Intel Xeon).", "HSE06 single point, 3 runs (162 atoms): 479 to 527 s each on 16 vCPUs (AMD EPYC)."]}